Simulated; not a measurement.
{"formula": "CaMg2BiP", "space_group": "P3m1", "property": "spin–orbit splittings at the band edges", "method": {"name": "r²SCAN with spin–orbit coupling", "program": "dft", "known_error": "In our tests on 11 semiconductors with no atom heavier than tellurium, r²SCAN's split-off energies were typically 5% under the measured ones (in Carrier and Wei, arXiv:cond-mat/0403409), while its gaps are usually too narrow, and its spin splittings have had only one test against measurement (Sakano et al., arXiv:1205.3005)."}, "notes": ["The bands, and so the gap, were made self-consistent with spin–orbit coupling, with no atom moved.", "Coordinates of k are in the reciprocal axes of the conventional cell.", "The remaining notes are on the crystal's structure and ground state.", "Without spin–orbit coupling, the gap in r²SCAN+rVV10 of a compound of Pb, Bi or Po can be far wider than the real one, as it is in PbTe and Bi₂Te₃.", "With spin–orbit coupling a gap in r²SCAN+rVV10 is usually too narrow, so it needn't be nearer the real one than the gap without."], "caution": "Some of these results are doubtful; see the notes after them.", "values": {"r²SCAN_gap_without_the_coupling_eV": 1.01, "r²SCAN_gap_with_the_coupling_eV": 0.47, "valence_top_at": "Γ", "conduction_bottom_at": "near k = (0.49, 0.01, 0.01)", "valence_spin_splitting_meV": 0, "valence_spin_splitting_coefficient_α_eV_Å": "under 0.05", "conduction_spin_splitting_meV": 5, "conduction_spin_splitting_coefficient_α_eV_Å": 0.34}, "structure": {"cell": {"a": 4.475, "c": 7.311}, "sites": [["Ca", "1a", 0, 0, 0], ["Mg", "1b", "1/3", "2/3", 0.3309], ["Mg", "1c", "2/3", "1/3", 0.5899], ["Bi", "1b", "1/3", "2/3", 0.7403], ["P", "1c", "2/3", "1/3", 0.2336]], "relaxed_in": "r²SCAN+rVV10", "starting_structure": "a calculated one from the Open Quantum Materials Database"}, "ground_state": {"method": "r²SCAN+rVV10", "program": "dft", "energy_above_hull_meV_per_atom": 65, "magnetic_order": "none"}, "notes_on_the_results": {"notes": ["In so narrow a gap the coupling may have inverted the bands, which this calculation doesn't check.", "Without the coupling, neither edge is a threefold level that lies clear of the other bands, so no split-off energy is given.", "Spins at the valence edge: the band's two branches lie within 1 meV of each other. Near Γ they have no splitting that is linear in k, or one with a coefficient under 0.05 eV Å.", "Spins at the conduction edge: the band's two branches lie 5.0 meV apart. The edge lies 0.010 Å⁻¹ from M, where time reversal makes them meet, and 1.1 meV lower than the band there. Near M they part by 2αk, with a linear coefficient α of 0.34 eV Å along [0 1 0] and next to nothing across it. The spins keep mostly to one axis, along [2 1 0]. Their component along it makes up 100% of their squared length, with each direction of k weighted by its splitting squared. The points that are equivalent to it, or nearly, have other axes, and over them all the share is 50%. Rashba's pattern makes up 45% of the spins' squared length, with the same weights."]}, "run_times": {"this_property": ["r²SCAN single point, 2 runs (5 atoms): 6 s (100 k-points) and 8 s (375 k-points) on 4 vCPUs (AMD EPYC).", "r²SCAN single point with band energies, 2 runs (5 atoms, 100 k-points): 8 s (bands at 26 k-points) and 9 s (bands at 69 k-points) on 4 vCPUs (AMD EPYC).", "r²SCAN+SOC single point with band energies (5 atoms, 100 k-points, with a search for the band edges over many further k-points): 7 s on 16 vCPUs (AMD EPYC).", "Together these used 3.9 vCPU-minutes."]}}